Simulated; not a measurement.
{"material": "amorphous Y₀.₉Ga₀.₁O₁.₅ on Si", "family": "amorphous insulators on silicon, germanium and other cubic channels", "design": {"channel": "Si", "host": "Y", "guest": "Ga", "share": 0.1, "nitrogen": 0}, "what": "one cell of amorphous Y₀.₉Ga₀.₁O₁.₅", "formula": "Ga4Y36O60", "method": "Quenched from the melt with the learned potential PET-MAD, which also gave the vibrations, and relaxed with its cell in r²SCAN (our DFT code). The gap with vibrations is from one snapshot, so its difference from the gap at rest is noisy. A gap is at Γ. It passes over one filled level for every 20 anions, and up to as many empty ones that are spread over fewer than ten atoms. The optical permittivity is from r²SCAN in VASP.", "check_against_measurements": {"summary": "This method failed its check, against internal photoemission from one group on 12 channels and photoemission from seven groups on silicon. Between channels, a change in the insulator's conduction edge over the channel's valence edge was 0.68 eV off (root mean square), where 0.5 was allowed and predicting no change gives 0.70. A change of insulator was 0.69 eV off for electrons, against 0.64, and 0.87 for holes, against 0.92. Without silica, both were about twice as far off as predicting no change. Against internal photoemission, the conduction edges of insulators other than silica lay 0.5 eV too low on silicon, on average, and 0.5 eV too high on germanium. Barriers for holes were 0.7 eV too high on average, and Al₂O₃'s and HfO₂'s on silicon 0.9 to 2.3 eV too high. Nine of the alloy channels weren't compared, SiGe among them. The channel's gap, which the barrier for electrons subtracts, is unchecked, as are the density, the permittivity and the bonds.", "properties": {}}, "caveats": ["By our own rule, a cell is partly crystallised if its cations' strongest Bragg peak is over half a perfect crystal's. Glassy ones have 0.15 to 0.4 of it, and some lie between.", "The hybrid's gaps of these glasses can miss those of real films by about 2 eV either way. Silica's is 9.9 eV against a measured 8.9 (Afanas'ev and Stesmans, 2000)."], "quench_ps": 13.8, "partly_crystallised": false, "density_g_cm3": 4.888, "optical_permittivity_zz": 3.716, "gap_ev": {"r2scan": 3.982, "hse06": 4.982, "dielectric_dependent_pbe0": 5.888, "dielectric_dependent_pbe0_with_vibrations": 5.629}, "cations": {"Ga": {"anions_around": 4.75, "median_bond_angstrom": 1.928}, "Y": {"anions_around": 5.944, "median_bond_angstrom": 2.275}}, "largest_force_left_ev_angstrom": 0.012, "structure_from_learned_potential": {"lattice_angstrom": [[11.567, 0.0, 0.0], [0.0, 11.567, 0.0], [0.0, 0.0, 11.567]], "sites_fractional": [["Y", 0.2809, 0.8376, 0.4231], ["Y", 0.2074, 0.8248, 0.0514], ["O", 0.0151, 0.6603, 0.7744], ["Ga", 0.2597, 0.2028, 0.3977], ["Y", 0.7588, 0.2754, 0.4612], ["O", 0.0667, 0.5424, 0.5303], ["Y", 0.2568, 0.5127, 0.5277], ["Y", 0.205, 0.0782, 0.8718], ["O", 0.2823, 0.6604, 0.6511], ["O", 0.1072, 0.8491, 0.4714], ["Y", 0.0492, 0.9735, 0.3146], ["O", 0.6743, 0.4276, 0.072], ["Y", 0.9499, 0.0539, 0.9605], ["Y", 0.0849, 0.9991, 0.5956], ["O", 0.7671, 0.8363, 0.4269], ["O", 0.1152, 0.4181, 0.215], ["O", 0.8214, 0.6554, 0.5953], ["Y", 0.9351, 0.7333, 0.4564], ["O", 0.2993, 0.0116, 0.0453], ["O", 0.1375, 0.1523, 0.2537], ["Y", 0.5107, 0.0746, 0.3584], ["Y", 0.4887, 0.0681, 0.069], ["Y", 0.9656, 0.5618, 0.9343], ["O", 0.9642, 0.061, 0.4547], ["O", 0.5405, 0.7033, 0.3699], ["O", 0.622, 0.2809, 0.8556], ["O", 0.6948, 0.9112, 0.672], ["O", 0.9921, 0.7876, 0.2776], ["Y", 0.3711, 0.0676, 0.6232], ["O", 0.2228, 0.9111, 0.2504], ["Y", 0.438, 0.5967, 0.73], ["O", 0.2839, 0.7205, 0.9079], ["Ga", 0.2561, 0.0572, 0.1931], ["O", 0.3451, 0.164, 0.7912], ["Ga", 0.4861, 0.3073, 0.5817], ["Y", 0.6018, 0.5358, 0.4714], ["Y", 0.5968, 0.7866, 0.2007], ["Y", 0.6023, 0.8128, 0.5281], ["O", 0.4104, 0.2115, 0.4737], ["Y", 0.3973, 0.5942, 0.2849], ["O", 0.2783, 0.4156, 0.9523], ["O", 0.5058, 0.6325, 0.1312], ["Y", 0.8892, 0.8057, 0.1205], ["Y", 0.9322, 0.2409, 0.7087], ["Y", 0.9996, 0.273, 0.1471], ["Y", 0.0993, 0.6181, 0.2343], ["O", 0.0368, 0.6908, 0.0618], ["O", 0.8381, 0.1598, 0.8484], ["O", 0.4274, 0.4907, 0.4416], ["O", 0.4526, 0.9339, 0.4954], ["O", 0.4864, 0.9444, 0.2249], ["O", 0.8834, 0.2968, 0.3029], ["O", 0.5932, 0.7868, 0.9901], ["O", 0.7577, 0.6679, 0.1519], ["O", 0.2402, 0.9424, 0.7024], ["O", 0.9399, 0.8796, 0.6326], ["O", 0.5676, 0.6568, 0.6203], ["Y", 0.6452, 0.6055, 0.9901], ["Y", 0.7823, 0.3209, 0.9463], ["O", 0.2444, 0.6518, 0.3846], ["O", 0.6002, 0.1633, 0.1965], ["Y", 0.1733, 0.7692, 0.7647], ["O", 0.7882, 0.1614, 0.6177], ["O", 0.6281, 0.3719, 0.5568], ["O", 0.936, 0.5618, 0.3345], ["O", 0.6033, 0.0303, 0.9268], ["Y", 0.0222, 0.3978, 0.4045], ["Y", 0.3557, 0.5748, 0.0146], ["O", 0.6994, 0.0978, 0.3975], ["O", 0.2632, 0.6702, 0.1521], ["O", 0.8019, 0.6325, 0.8844], ["O", 0.663, 0.4216, 0.3233], ["O", 0.5305, 0.1658, 0.6497], ["O", 0.9478, 0.9933, 0.1539], ["O", 0.4021, 0.4144, 0.6733], ["O", 0.9132, 0.4292, 0.0647], ["O", 0.7217, 0.9257, 0.1367], ["O", 0.4968, 0.5285, 0.8924], ["Y", 0.7763, 0.0894, 0.2156], ["Y", 0.436, 0.3208, 0.857], ["O", 0.9075, 0.359, 0.5527], ["O", 0.3812, 0.4375, 0.1798], ["O", 0.8397, 0.8912, 0.9258], ["O", 0.0648, 0.1181, 0.7459], ["Y", 0.547, 0.3448, 0.1777], ["O", 0.1031, 0.9151, 0.9203], ["Y", 0.8066, 0.9932, 0.5308], ["Y", 0.9318, 0.5238, 0.6568], ["Y", 0.832, 0.7818, 0.7516], ["Ga", 0.6881, 0.9079, 0.974], ["O", 0.1943, 0.3354, 0.4539], ["O", 0.1032, 0.1839, 0.0062], ["O", 0.2311, 0.0625, 0.4768], ["O", 0.4321, 0.2469, 0.0386], ["Y", 0.8039, 0.4898, 0.2141], ["O", 0.9151, 0.4046, 0.8119], ["O", 0.8451, 0.1887, 0.0727], ["Y", 0.6658, 0.1168, 0.7659], ["Y", 0.2629, 0.3161, 0.1054], ["O", 0.3574, 0.1642, 0.2591]]}, "structure_after_r2scan": {"lattice_angstrom": [[11.678, 0.002, -0.419], [0.002, 11.275, -0.227], [-0.419, -0.227, 11.473]], "sites_fractional": [["Y", 0.2795, 0.8162, 0.5026], ["Y", 0.2083, 0.8213, 0.0551], ["O", 0.0083, 0.6593, 0.7837], ["Ga", 0.2515, 0.1949, 0.3893], ["Y", 0.7626, 0.2768, 0.4483], ["O", 0.0915, 0.5285, 0.5624], ["Y", 0.2795, 0.5079, 0.543], ["Y", 0.2105, 0.0668, 0.8654], ["O", 0.3001, 0.6904, 0.6477], ["O", 0.0993, 0.8373, 0.4737], ["Y", 0.0505, 0.9656, 0.3133], ["O", 0.6886, 0.4319, 0.0723], ["Y", 0.9487, 0.0427, 0.9515], ["Y", 0.0753, 0.9953, 0.595], ["O", 0.7435, 0.8329, 0.4131], ["O", 0.1255, 0.4183, 0.2335], ["O", 0.8107, 0.6351, 0.5825], ["Y", 0.9214, 0.7364, 0.4491], ["O", 0.3034, 0.0011, 0.0283], ["O", 0.1216, 0.1579, 0.2758], ["Y", 0.5057, 0.083, 0.3421], ["Y", 0.479, 0.0674, 0.0548], ["Y", 0.0075, 0.5433, 0.9479], ["O", 0.9539, 0.0535, 0.4538], ["O", 0.5468, 0.6956, 0.3855], ["O", 0.6305, 0.2764, 0.8713], ["O", 0.6995, 0.9209, 0.6703], ["O", 0.9763, 0.7831, 0.2753], ["Y", 0.3644, 0.0865, 0.6178], ["O", 0.1982, 0.9282, 0.2161], ["Y", 0.4556, 0.6475, 0.7668], ["O", 0.2939, 0.7193, 0.902], ["Ga", 0.221, 0.0754, 0.1573], ["O", 0.3185, 0.1774, 0.7796], ["Ga", 0.4834, 0.3331, 0.5598], ["Y", 0.6275, 0.5415, 0.4909], ["Y", 0.6189, 0.7884, 0.2375], ["Y", 0.5912, 0.8191, 0.5391], ["O", 0.411, 0.2052, 0.4656], ["Y", 0.4049, 0.5969, 0.2966], ["O", 0.1976, 0.4623, 0.983], ["O", 0.5162, 0.6533, 0.131], ["Y", 0.8846, 0.7869, 0.0945], ["Y", 0.9284, 0.2362, 0.7086], ["Y", 0.0011, 0.2689, 0.1628], ["Y", 0.1096, 0.6255, 0.2488], ["O", 0.0526, 0.6944, 0.0706], ["O", 0.8389, 0.1606, 0.845], ["O", 0.4445, 0.4722, 0.4479], ["O", 0.4439, 0.9348, 0.5091], ["O", 0.5008, 0.9436, 0.2171], ["O", 0.8882, 0.3052, 0.3033], ["O", 0.5942, 0.7546, 0.8808], ["O", 0.7586, 0.6689, 0.1696], ["O", 0.2388, 0.9352, 0.6928], ["O", 0.9325, 0.8663, 0.6265], ["O", 0.5674, 0.6642, 0.6317], ["Y", 0.6506, 0.6086, 0.0009], ["Y", 0.7951, 0.3267, 0.9479], ["O", 0.2572, 0.6457, 0.3992], ["O", 0.5949, 0.1688, 0.1843], ["Y", 0.1646, 0.7657, 0.7674], ["O", 0.777, 0.1629, 0.6121], ["O", 0.6382, 0.3666, 0.5552], ["O", 0.9541, 0.5613, 0.3526], ["O", 0.5787, 0.0205, 0.9045], ["Y", 0.0393, 0.3936, 0.4182], ["Y", 0.3534, 0.5776, 0.02], ["O", 0.6984, 0.0951, 0.38], ["O", 0.2733, 0.6741, 0.1645], ["O", 0.8268, 0.6499, 0.9337], ["O", 0.6731, 0.4272, 0.3249], ["O", 0.5135, 0.2005, 0.6713], ["O", 0.9369, 0.9838, 0.1444], ["O", 0.4097, 0.4332, 0.6745], ["O", 0.9269, 0.4298, 0.0744], ["O", 0.7031, 0.9056, 0.103], ["O", 0.4882, 0.5176, 0.9037], ["Y", 0.7673, 0.0756, 0.1937], ["Y", 0.4534, 0.3163, 0.8312], ["O", 0.9175, 0.3495, 0.5519], ["O", 0.3925, 0.4472, 0.1712], ["O", 0.8232, 0.8997, 0.9082], ["O", 0.051, 0.1035, 0.7603], ["Y", 0.5535, 0.3527, 0.1574], ["O", 0.0998, 0.9023, 0.9061], ["Y", 0.7991, 0.9924, 0.5231], ["Y", 0.9422, 0.5186, 0.6565], ["Y", 0.8324, 0.7715, 0.7553], ["Ga", 0.6658, 0.8913, 0.9387], ["O", 0.2106, 0.3319, 0.4682], ["O", 0.1279, 0.1637, 0.0371], ["O", 0.2172, 0.0615, 0.481], ["O", 0.4193, 0.2567, 0.0196], ["Y", 0.8154, 0.4874, 0.2241], ["O", 0.9203, 0.405, 0.8127], ["O", 0.8479, 0.1851, 0.0705], ["Y", 0.6647, 0.1174, 0.7597], ["Y", 0.2569, 0.3315, 0.1051], ["O", 0.3382, 0.1667, 0.2399]]}, "run_times": ["r²SCAN and HSE06 on the channel's crystal in our DFT code (8 atoms): 26 s on 16 vCPUs (Intel Xeon).", "melt, quench and vibrations of the glass with PET-MAD, 6 runs (100 atoms): 735 to 2,559 s each on 4 vCPUs (AMD EPYC, Intel Xeon).", "r²SCAN relaxation of the glass in our DFT code, 6 runs (100 atoms): 115 to 402 s each on 16 vCPUs (AMD EPYC, Intel Xeon).", "levels of the glass in our DFT code, once with HSE06 and twice with dielectric-dependent PBE0, 6 runs (100 atoms): 218 to 368 s each on 16 vCPUs (AMD EPYC).", "melt and quench of the insulator on the channel with PET-MAD, 10 runs (214 atoms): 876 to 2,015 s each on 16 vCPUs (AMD EPYC).", "r²SCAN relaxation of the stack in our DFT code, 10 runs (214 atoms): 129 to 292 s each on 16 vCPUs (AMD EPYC, Intel Xeon)."]}